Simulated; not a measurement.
{"step": "SiIN(CH3)2* → N(CH3)2* + SiI*", "face": "tetragonal WSi₂(112)", "about": "Part of a network of reactions for the thermal atomic layer deposition of WSi2 on itself. The slab was cut from the crystal at rev-vdW-DF2's lattice (a = 3.226, c = 7.858 Å), and is 8.4 Å thick, with its lowest 57% of atoms held and Si outermost. In rev-vdW-DF2 it had the lowest surface energy of 19 endings of 9 low-index faces that aren't polar, each in its smallest cell, at chemical potentials midway between those of the film's equilibria with its two neighbouring solids. In rev-vdW-DF2's tests of this slab with Cl, CO and an adatom, a finer k-mesh than the energies' moved an energy of adsorption by up to 0.005 eV (0.3%), a wider cell (where the site was the same) by 0.04 eV (2.4%), and more held layers by 0.09 eV (5.5%), where the percentages are of those energies' mean size. Its outer atoms shift off their symmetric places, in patterns that lie within 0.02 eV a cell of one another. The film is taken to be this form of the crystal, though it may grow in another, or be amorphous.", "method": "Plane-wave PAW DFT in our DFT code. rev-vdW-DF2 made the structures and vibrations, from starts that learned potentials proposed, and r²SCAN+rVV10, optB88-vdW and RPBE are single points on those structures. optB88-vdW is close kin to rev-vdW-DF2, so their agreement shows little, and RPBE has no dispersion, so it binds large fragments too weakly. A star marks what is adsorbed. Each fragment is alone in its cell on a clean face, where a film that grows is crowded and rough. Energies are electronic, with no zero-point energy unless they say so. The slab is W24Si60, with its lowest 48 atoms held, in a cell of 1.24 nm² by 25 Å, with a dipole correction. Its k-mesh is 2×2 shifted for structures and 3×3 for energies, which are extrapolated from a Gaussian smearing of 0.2 eV. Each energy had a search for lower electronic states. rev-vdW-DF2's also tested for a magnet, and the other methods have spin only where it found one. Wavenumbers are with the slab held still, so by the reduced mass the stretch of a bond to one of its atoms is too low, by up to about half where that atom is much the lighter. Reactants and products are each at their lowest found, and apart, from runs that aren't among those timed here. Atoms count as bonded within 1.22 times the sum of their covalent radii plus 0.1 Å, and hollows of different stacking aren't told apart.", "search": "The learned potential PET-MAD began 18 scans and 40 guesses with the bonds half made, and refined the lowest, which it also tried at 24 other places. Another learned potential climbed from 32 copies of the lowest tops. DFT tried 2 of the lowest paths, and a lower one may exist. Moves between sites and conformers are taken to be faster than the step. One calculator jumped between all these structures, which is the likely cause of any warning on its trajectory's energy.", "known_errors": ["Against 15 barriers of small molecules on Ru, Rh, Ir and NiAl, derived from measurements (three are those of functionals that match molecular beams, one of them RPBE), the mean absolute error was 0.41 eV (46% of the mean size) in rev-vdW-DF2, 0.50 (55%) in r²SCAN+rVV10, 0.35 (39%) in optB88-vdW and 0.16 (18%) in RPBE. On average rev-vdW-DF2 put the 7 from the gas 0.56 eV (77%) too low, the 5 splittings on the surface 0.29 eV (31%) too low and the 3 recombinations 0.28 eV (22%) too high. In rev-vdW-DF2, 29 differences between them of over 0.2 eV (0.87 on average) were 58% off, and 86% had the right sign. So rev-vdW-DF2 missed our pass mark (0.2 eV and 25%, with differences under 50% off and 85% right in sign). RPBE met it. Trends between faces are barely tested. No measured case had a halogen, a precursor or a large ligand, or was on Mo or a silicide.", "A random 162 steps were searched again on PET-MAD alone, about three times as hard and from another seed. In rev-vdW-DF2 its top was over 0.1 eV lower (about 14% of a typical barrier) in 24, and that much higher in 11. Only 10 of the lower ones were converged saddles that lead to the products, and those were at most 0.5 eV lower.", "As a test of the program alone, VASP made r²SCAN+rVV10 single points on the same structures for 1099 steps of smaller fragments without spin. Its barriers differed from our DFT code's by a mean 0.004 eV (0.6% of their mean size), and by at most 0.03."], "outcome": "The top is a saddle that was converged on DFT's forces, with a negative curvature along its mode. DFT relaxations from its two sides gave the structures before and after it. Those could stop at 0.05 eV/Å, so either may be a shelf and no true minimum.", "top_above_the_reactants_eV": {"rev-vdW-DF2": 0.08, "r²SCAN+rVV10": 0.1, "optB88-vdW": 0.13, "RPBE": 0.04, "range": "0.09 eV, of values near zero (0.05 eV without RPBE)"}, "reaction_energy_eV": {"rev-vdW-DF2": -0.04, "r²SCAN+rVV10": -0.06, "optB88-vdW": -0.09, "RPBE": -0.38, "range": "0.34 eV, 239% of their mean size (0.05 eV without RPBE)", "signs": "agree"}, "rates": {"about": "By transition-state theory, at kT/h over the highest in free energy of the top and the two sides, with no tunnelling, diffusion or count of equivalent paths. Where two fragments meet, a constant is per site, and is to be multiplied by both coverages. The adsorbate's atoms vibrate harmonically on a rigid slab, with imaginary modes and those under 50 cm⁻¹ raised to that, which understates the entropy of what is loosely bound.", "°C": [200, 300, 400], "forward": {"rev-vdW-DF2_zero_point_change_to_the_top_eV": -0.04, "rev-vdW-DF2_prefactor_over_the_top_at_300_°C_per_s": "7.1e+12", "log10_rate_constant_per_s": {"rev-vdW-DF2": [12.4, 12.5, 12.6], "r²SCAN+rVV10": [12.2, 12.4, 12.5], "optB88-vdW": [11.8, 12.1, 12.2], "RPBE": [12.8, 12.9, 12.9], "range": [1.0, 0.8, 0.7], "range_without_RPBE": [0.6, 0.4, 0.4]}}, "backward": {"rev-vdW-DF2_zero_point_change_to_the_top_eV": 0.0, "rev-vdW-DF2_prefactor_over_the_top_at_300_°C_per_s": "4.0e+11", "log10_rate_constant_per_s": {"rev-vdW-DF2": [10.3, 10.5, 10.7], "r²SCAN+rVV10": [9.9, 10.2, 10.4], "optB88-vdW": [9.2, 9.6, 9.9], "RPBE": [7.2, 8.0, 8.5], "range": [3.1, 2.5, 2.2], "range_without_RPBE": [1.1, 0.9, 0.8]}}}, "in_rev-vdW-DF2": {"apart": {"SiIN(CH3)2*": "N to 1 Si; Si to 2 Si and 1 W", "N(CH3)2*": "N to 1 Si", "SiI*": "Si to 2 Si and 1 W"}, "along_the_path": {"before": {"eV_against_the_top_on_the_structures_mesh": -0.06, "parting_N5–Si10_Å": 2.04, "bonded": "N to 1 Si; Si to 4 Si and 1 W"}, "top": {"eV_against_the_top_on_the_structures_mesh": 0.0, "parting_N5–Si10_Å": 2.47, "bonded": "N to 1 Si; Si to 4 Si and 1 W"}, "after": {"eV_against_the_top_on_the_structures_mesh": -0.11, "parting_N5–Si10_Å": 3.31, "bonded": "N to 1 Si; Si to 4 Si and 2 W"}}, "at_the_top": {"bonds_to_the_slab_Å": {"N5–Si(s)": [1.79], "Si10–Si(s)": [2.48, 2.55, 2.56, 2.6], "Si10–W(s)": [2.65]}, "own_bonds_Å": {"C1–N5": 1.46, "N5–C6": 1.47, "Si10–I11": 2.56}, "bader_charge_e": -0.74, "bader_charges_e": {"C1": 0.31, "N5": -1.4, "C6": 0.31, "Si10": 0.33, "I11": -0.4}, "work_function_eV": {"clean": 4.63, "with_it": 4.31}, "d_band_centre_of_the_bonded_atoms_when_clean_eV": -0.31, "largest_move_of_a_slab_atom_Å": 0.71, "wavenumbers_cm-1": "28i 27 69 89 106 142 165 193 226 249 277 293 321 369 535 911 1030 1067 1118 1129 1223 1381 1405 1418 1428 1434 1448 2894 2900 2964 2971 3004 3013", "structure_Å": "C1 0.00 0.00 2.58; H2 -1.01 0.34 2.88; H3 0.59 -0.22 3.48; H4 -0.11 -0.92 1.99; N5 0.69 1.02 1.79; C6 0.94 2.24 2.57; H7 -0.02 2.74 2.82; H8 1.56 2.94 2.00; H9 1.46 1.98 3.50; Si10 2.72 0.39 0.53; I11 3.84 0.03 2.80; Si(s) 0.35 1.23 0.05; Si(s) 3.13 -0.03 -1.88; W(s) 2.32 2.39 -1.16; Si(s) 4.77 1.62 -0.48; Si(s) 1.46 -1.59 -0.46"}}, "run_times": ["a search for a fragment's poses with the learned potential PET-MAD (95 atoms): 558 s on 16 vCPUs (AMD EPYC).", "a search for a step's saddles with the learned potential PET-MAD (95 atoms): 2,333 s on 16 vCPUs (Intel Xeon).", "rev-vdW-DF2 search for a saddle and its ends in our DFT code, with the learned potential PET-MAD choosing the steps (95 atoms): 507 s on 16 vCPUs (AMD EPYC).", "rev-vdW-DF2 relaxation of a slab in our DFT code (84 atoms): 26 s on 16 vCPUs (AMD EPYC).", "rev-vdW-DF2 single point on a slab in our DFT code, with a search for lower electronic states, 3 runs (84 to 95 atoms): 16 to 213 s each on 16 vCPUs (AMD EPYC).", "r²SCAN+rVV10 single point on a slab in our DFT code, with a search for lower electronic states, 2 runs (84 to 95 atoms): 82 to 352 s each on 16 vCPUs (AMD EPYC, Intel Xeon).", "optB88-vdW single point on a slab in our DFT code, with a search for lower electronic states, 2 runs (84 to 95 atoms): 29 to 84 s each on 16 vCPUs (AMD EPYC, Intel Xeon).", "RPBE single point on a slab in our DFT code, with a search for lower electronic states, 2 runs (84 to 95 atoms): 19 to 47 s each on 16 vCPUs (AMD EPYC, Intel Xeon).", "searches for saddles and their ends with a learned potential, and not DFT (95 atoms): 28 s on one shared H100.", "rev-vdW-DF2 force constants of an adsorbate by finite differences in our DFT code, 2 runs (95 atoms): 1,114 to 1,753 s each on 16 vCPUs (Intel Xeon)."]}